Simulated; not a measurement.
{"property": "capture of carriers at a defect's level", "host": "monoclinic ZrO₂", "formula": "ZrO2", "space_group": "P2_1/c", "defect": "Hg on a site of Zr", "symbol": "Hg_Zr", "level": "(+1/0)", "method": "Every value is calculated by DFT, and not measured, in our plane-wave PAW DFT code. Each is under its method's name: the screened hybrid HSE06; DD-r²SCAN, which is r²SCAN with a share of 1/ε∞ = 0.206 of unscreened exact exchange; the middle-range hybrid HISS; or plain r²SCAN, whose gap is too narrow. The cell has 144 sites, on r²SCAN's lattice, with one mean-value k-point and smooth cutoffs centred on 510 eV (HSE06 and HISS) and 540 eV (DD-r²SCAN and r²SCAN). Each charge's start came from a search of many sites, shapes and spins in r²SCAN and HSE06. HSE06 relaxed those starts. To find two states that a downhill path joins, one charge's structure is then given the other charge and relaxed. Each method relaxed both states at those spins, and followed each along the line through the minima, with closed shells kept unpolarised. Lower electronic states were searched for at both minima's structures, and not at the other points. The points take a looser SCF tolerance than the default, which moved a test's energy by under 0.2 meV. Where the carrier leaves its orbital on the defect, the difference of the two curves is extended as a straight line. Levels have Kumagai and Oba's correction (Phys. Rev. B 89, 195205), and count from that method's own band edges. The ions beyond the cell are added, as a second vibration that a point charge displaces, to the relaxation energies, Huang–Rhys factors, light, barriers and cross-sections. Cross-sections follow Alkauskas, Yan and Van de Walle (Phys. Rev. B 90, 075202), on each method's anharmonic curves. All take HSE06's electron–phonon coupling with the bands within 26 meV of the edge, uncorrected for the cell's charge, and a point charge's Sommerfeld factor at HSE06's harmonic mean mass. That analysis is by our own code. There is no spin–orbit coupling, dispersion term, vibrational entropy or narrowing of the gap by vibrations.", "lab_check": {"result": "This kind missed most of the marks that were set before it was compared with measurements. Only its levels passed. The figures are HSE06's, mostly for Si, Ge and GaN, and no gate oxide or silicon nitride was checked.", "levels": "Passed in HSE06 and DD-r²SCAN, and missed in the other two. 55 of 57 were found, and missed by 0.13 eV on average (10% of the gap), and by up to 0.67. DD-r²SCAN's missed by 0.13, HISS's by 0.18 and r²SCAN's by 0.28. Differences within a host missed by 0.14 eV, which is 90% of their mean size, though those over 0.2 eV had the right sign in 93% of pairs. The only three in oxides (Ga₂O₃ and ZnO) were all about 0.4 eV too shallow (34 to 71% of their depth). HSE06's gaps of GaN and AlN are 8% too narrow, and the other hybrids' 5 to 16% too wide. Oxides' gaps may be further off.", "relaxation_energies": "Missed. 20 were too large by 0.17 eV on average (53% of the measured mean), as an offset and not a factor, and the other hybrids' were larger still. In GaN about 0.07 eV of that comes from how the measured ones are defined. Changes within a host were good to 28%, and those over 0.1 eV had the right sign in 96% of pairs. Ten phonon energies were 37% too low, largely as they leave out the ions beyond the cell.", "light": "Missed. All 16 energies were too low, by 0.45 eV on average (17%; DD-r²SCAN's missed by 12% and HISS's by 11%) and by up to 1.3 in ZnO, though changes over 0.2 eV within a host all had the right sign. Ten widths in GaN were within 11% on average, but their order was unreliable.", "cross_sections": "Missed badly. 30 of 44 got a value. The 16 that release under three times their relaxation energy were off by a median factor of 10, and by up to 10⁵. The other 14 were off by a median factor of about 6,000, and by up to 10¹⁰ or more, nearly all too low, as were all 7 at attractive centres.", "barriers": "Missed. The cross-sections' own had a value for only 11, which missed by 0.02 eV on average, or as much as their size. Of the 16 classical barriers on the curves, 8 were under 0.1 eV, and the rest were 0.12 to 2.3 eV. So a high barrier or a small cross-section here doesn't show that the real capture is slow."}, "known_error": "A random sample, of 69 levels of 25 defects, was repeated in HSE06 in a cell about twice as large, at one k-point. In gaps over 2 eV the levels moved by 0.3% of the gap on average, the relaxation energies by 1.5% of their mean and the barriers by 5% of theirs. In narrower gaps those were 1.3%, 7% and 27%, the last mostly in a few cases. Cross-sections typically moved under twofold, but at worst by over 10⁵ (in Ge). By the later, fuller set of those repeats, about one in nine distances between the minima, and one in seven Huang–Rhys factors, moved by 10% or more. Searching 26 crossings in all coordinates changed their barriers by about 20% of their mean, and lowered 5 by over 0.1 eV. In a small cell, VASP's HSE06 repeated 172 sums of the two relaxation energies to 0.3% of their mean in the wider gaps, and to 0.5% in the narrower. In one more it ended in another electronic state, and was 55% higher. A barrier that rests on an extended curve is rough. Searching 47 defects again, with three times the random moves, found a state that was over 0.1 eV lower at 5 of their 154 stable charges (3%), all in oxides.", "definitions": "Q is the mass-weighted distance along the straight line from the higher charge's minimum (x = 0) to the lower's (x = 1). A charge's relaxation energy is its energy at the other's structure above its own minimum. Its phonon energy is from the cell's curvature along Q about that minimum, and its Huang–Rhys factor counts the phonons in its relaxation. A barrier on the curves is the least classical energy at which the two states meet, with the carrier at its band's edge. Tunnelling or a crossing off the line can make a real activation energy far lower, and a repulsive centre's field adds to it. Marcus's is (released − λ)²/4λ, for the mean relaxation energy λ, where the two are within twofold. A capture is inverted if it releases more than the final charge's relaxation energy. Light's energies are vertical ones, between the level and that band's edge. They're given where they lie in the gap and both charges keep the carrier on the defect, and don't show that it glows. A width is at half height, for a Gaussian. It takes one vibration along the line for all those in the cell, and so is narrower than they would give wherever soft and stiff ones both take part. A cross-section is for direct capture by many phonons alone, into one final structure, and is the coefficient over √(3kT/m), with the density-of-states mass. It leaves out capture through excited or hydrogen-like states, other vibrations, Auger capture and light, so a real one can be far larger. The carrier is taken to be in its band, though many oxides trap holes by themselves. A host's atom between the sites, with an empty site beside it, has sometimes just swung aside by about 1 Å, with its bonds whole. A small v is a vacancy.", "notes_with_values_in_HSE06_unless_they_name_another_method": ["In this host HSE06 traps a hole with no defect, about 0.18 eV from its band's edge. So a defect binds one only by as much as its level is deeper than that.", "Some of these results are doubtful; see the notes after them."], "band_gap_eV": {"HSE06": 5.29, "DD-r²SCAN": 6.01, "HISS": 6.14, "r²SCAN": 4.15}, "level_above_valence_band_eV": {"HSE06": 0.94, "DD-r²SCAN": 1.28, "HISS": 1.34, "r²SCAN": 0.47}, "distance_between_the_minima_u½Å": {"HSE06": 2.54, "DD-r²SCAN": 2.55, "HISS": 2.56, "r²SCAN": 2.59}, "longest_move_of_an_atom_Å": {"HSE06": 0.17, "DD-r²SCAN": 0.17, "HISS": 0.17, "r²SCAN": 0.17}, "part_of_each_relaxation_energy_from_ions_beyond_the_cell_eV": 0.27, "states": [{"charge": 1, "net_spin_μB": 1, "structure_in_HSE06": "One Hg lies on a 7-fold site of Zr, with 7 O at 2.11 to 2.65 Å. One O lies between the sites, with 1 O at 1.44 Å and 2 Zr at 2.08 to 2.77 Å. A 3-fold site of O is empty, 1.85 Å from the Hg and 1.53 Å from the O. Those two atoms are 2.63 Å apart.", "relaxation_is_a_rough_one_from_an_extended_curve_in": "r²SCAN", "relaxation_energy_eV": {"HSE06": 0.86, "DD-r²SCAN": 0.89, "HISS": 1.0, "r²SCAN": 0.71}, "phonon_energy_meV": {"HSE06": 30, "DD-r²SCAN": 30, "HISS": 33, "r²SCAN": 26}, "Huang_Rhys_factor": {"HSE06": 23.0, "DD-r²SCAN": 24.0, "HISS": 25.0, "r²SCAN": 20.0}}, {"charge": 0, "net_spin_μB": 0, "structure_in_HSE06": "One Hg lies on a 7-fold site of Zr, with 7 O at 2.18 to 2.61 Å. One O lies between the sites, with 1 O at 1.44 Å and 2 Zr at 2.09 to 2.77 Å. A 3-fold site of O is empty, 1.83 Å from the Hg and 1.53 Å from the O. Those two atoms are 2.61 Å apart.", "relaxation_energy_eV": {"HSE06": 0.98, "DD-r²SCAN": 1.02, "HISS": 1.12, "r²SCAN": 0.85}, "phonon_energy_meV": {"HSE06": 30, "DD-r²SCAN": 30, "HISS": 32, "r²SCAN": 26}, "Huang_Rhys_factor": {"HSE06": 27.0, "DD-r²SCAN": 28.0, "HISS": 30.0, "r²SCAN": 25.0}}], "electron_capture": {"reaction": "Hg_Zr(+1) + e⁻ → Hg_Zr(0)", "centre": "attractive", "energy_released_eV": {"HSE06": 4.35, "DD-r²SCAN": 4.73, "HISS": 4.8, "r²SCAN": 3.69}, "barrier_on_the_curves_eV": {"HSE06": "over 2.5", "DD-r²SCAN": "over 2.5", "HISS": "over 2.5"}, "Marcus's_barrier_eV": {"HSE06": "over 2.5", "DD-r²SCAN": "over 2.5", "HISS": "over 2.5", "r²SCAN": "over 2.5"}, "emitted_light_eV": {"HSE06": 3.36, "DD-r²SCAN": 3.71, "HISS": 3.68, "r²SCAN": 2.83}, "its_width_at_0_K_eV": {"HSE06": 0.51, "DD-r²SCAN": 0.52, "HISS": 0.55, "r²SCAN": 0.48}, "absorbed_light_that_frees_the_carrier_eV": {"HSE06": 5.2, "DD-r²SCAN": 5.62, "HISS": 5.8}, "doubts_on_the_cross_section": "In HSE06 the capture releases over three times its relaxation energy, where one vibration gives far too little, and other routes usually take over. An attractive centre often captures much faster through its hydrogen-like states.", "direct_multiphonon_cross_section_at_300_K_cm²": {"HSE06": "under 1e-24", "DD-r²SCAN": "under 1e-24", "HISS": "under 1e-24", "r²SCAN": "under 1e-24"}, "in_HSE06": {"coupling_eV_per_u½Å": 0.006, "coupling_taken_at": "Hg_Zr(0)", "Sommerfeld_factor_at_300_K": 9.7}}, "hole_capture": {"reaction": "Hg_Zr(0) + h⁺ → Hg_Zr(+1)", "centre": "neutral", "energy_released_eV": {"HSE06": 0.94, "DD-r²SCAN": 1.28, "HISS": 1.34, "r²SCAN": 0.47}, "barrier_rests_on_an_extended_curve_in": "HSE06, DD-r²SCAN and r²SCAN", "barrier_on_the_curves_eV": {"HSE06": 0.0, "DD-r²SCAN": 0.05, "HISS": 0.04, "r²SCAN": 0.02}, "Marcus's_barrier_eV": {"HSE06": 0.0, "DD-r²SCAN": 0.03, "HISS": 0.02, "r²SCAN": 0.03}, "emitted_light_eV": {"HSE06": 0.09, "DD-r²SCAN": 0.39, "HISS": 0.34}, "absorbed_light_that_frees_the_carrier_eV": {"HSE06": 1.93, "DD-r²SCAN": 2.3, "HISS": 2.46, "r²SCAN": 1.32}, "direct_multiphonon_cross_section_at_300_K_cm²": {"HSE06": 5.7e-15, "DD-r²SCAN": 1.8e-15, "HISS": 2.5e-15, "r²SCAN": 2.8e-15}, "its_range_among_the_hybrids_in_decades": 0.5, "in_HSE06": {"coupling_eV_per_u½Å": 0.014, "coupling_taken_at": "Hg_Zr(+1)", "Sommerfeld_factor_at_300_K": 1.0, "coefficient_at_300_K_cm³_per_s": 3.6e-08, "cross_section_cm²": {"150 K": 8.5e-15, "450 K": 4.3e-15}, "its_activation_energy_near_300_K_eV": -0.02}}, "agreement_between_methods": {"the_level_lies": {"in the gap's lower half": "HSE06, DD-r²SCAN, HISS and r²SCAN"}, "the_lower_barrier_on_the_curves_is": {"the hole's": "HSE06, DD-r²SCAN, HISS and r²SCAN"}, "the_electron's_capture_is": {"inverted": "HSE06, DD-r²SCAN, HISS and r²SCAN"}, "the_hole's_capture_is": {"inverted": "HSE06, DD-r²SCAN and HISS", "not inverted": "r²SCAN"}, "range_of_λ_among_the_hybrids_as_percent_of_its_mean": 15}, "atoms_in_HSE06": {"orbital_that_takes_the_carrier": "By Löwdin's projections at x = 0.5 and one k-point, which can make like atoms differ, it has 21% on O4 (mostly p), 21% on O3 (mostly p), 19% on Hg1 (mostly d), 10% on O6 (mostly p) and 9% on O5 (mostly p), and 3% on the half of the atoms that is furthest from the defect.", "bonds_and_near_distances_that_change_most_Å_from_+1_to_0": ["O6–Hg1 2.245 → 2.480", "O3–Hg1 2.111 → 2.259", "O3–O4 2.78 → 2.91", "Zr4–O4 2.080 → 1.985", "Zr3–O3 2.164 → 2.084", "O3–Zr2 2.065 → 1.987", "Zr3–O12 2.225 → 2.294"], "columns": "atom | place at x = 0, in Å from the defect's middle | move to x = 1, in Å | moments at x = 0 and 1, in μB | Bader charges likewise", "nearest_atoms": ["Hg1 | 0.90 -1.09 0.18 | -0.05 0.00 0.11 | 0.22 0.00 | 1.32 1.16", "O1 | -0.21 1.27 -0.14 | 0.02 -0.01 0.01 | 0.00 0.00 | -0.65 -0.65", "O2 | -0.14 2.33 0.83 | 0.01 0.00 0.00 | 0.00 0.00 | -0.78 -0.78", "Zr1 | -2.09 1.43 0.73 | 0.01 -0.01 -0.01 | 0.00 0.00 | 2.68 2.68", "O3 | 0.19 -1.94 -1.61 | 0.00 0.02 -0.09 | 0.23 0.00 | -1.14 -1.26", "O4 | -0.21 -2.68 1.04 | 0.00 -0.17 -0.01 | 0.23 0.00 | -1.14 -1.25", "O5 | 1.73 0.22 1.70 | 0.04 0.09 0.03 | 0.10 0.00 | -1.25 -1.30", "O6 | 2.20 0.31 -1.00 | 0.10 0.10 -0.05 | 0.12 0.00 | -1.26 -1.33", "O7 | -2.81 0.24 -0.91 | 0.02 -0.01 0.01 | 0.00 0.00 | -1.40 -1.41", "Zr2 | -1.53 -0.91 -2.11 | 0.05 -0.02 -0.01 | 0.00 0.00 | 2.70 2.69", "O8 | 2.73 -2.50 -0.88 | -0.01 0.03 0.01 | 0.00 0.00 | -1.35 -1.35", "O9 | -1.09 0.59 2.43 | 0.01 0.00 0.00 | 0.00 0.00 | -1.35 -1.36", "O10 | -0.27 0.59 -2.69 | 0.00 0.03 -0.01 | 0.00 0.00 | -1.33 -1.33", "O11 | 2.26 -2.43 2.01 | 0.00 0.01 0.00 | 0.00 0.00 | -1.35 -1.35", "Zr3 | 1.52 -3.46 -2.37 | -0.04 0.05 0.02 | 0.00 0.00 | 2.74 2.73", "Zr4 | -1.87 -3.89 0.66 | 0.01 -0.02 0.02 | 0.01 0.00 | 2.73 2.71", "O12 | 2.57 -4.99 -3.61 | 0.01 -0.01 0.00 | 0.00 0.00 | -1.39 -1.39"]}, "curves_in_HSE06": {"columns": "x | Q in u½Å | the cell's energy in eV above its own minimum, of Hg_Zr(+1) | of Hg_Zr(0). Brackets mark a point that the curve leaves out, as one charge's electrons are changing their state there or before it, and a dash one that wasn't obtained.", "points": ["-1.71 | -4.33 | 2.639 | 5.908", "-1.30 | -3.31 | 1.431 | 4.132", "-0.89 | -2.27 | 0.626 | 2.703", "-0.46 | -1.18 | 0.158 | 1.571", "0.00 | 0.00 | 0.000 | 0.713", "0.25 | 0.64 | 0.041 | 0.396", "0.50 | 1.27 | 0.158 | 0.174", "0.75 | 1.91 | 0.344 | 0.043", "1.00 | 2.54 | 0.586 | 0.000", "1.45 | 3.68 | (1.074) | 0.136", "1.95 | 4.95 | – | 0.594", "2.47 | 6.27 | – | 1.394", "3.01 | 7.66 | – | 2.593"]}, "host_crystal": {"primitive_cell_Å": ["5.1534 0.0000 -0.0098", "0.0000 5.2249 0.0000", "-0.8617 0.0000 5.2606"], "supercell_matrix": [[-1, -2, -1], [1, -2, 1], [-2, 1, 1]], "nearest_image_Å": 12.5, "means_over_directions_in_r²SCAN": {"optical_permittivity": 4.86, "static_permittivity": 20.1, "mean_longitudinal_optical_phonon_meV": 87}, "masses_of_one_band_and_valley_in_HSE06": {"electron": {"density_of_states": 3.1, "harmonic_mean": 1.4}, "hole": {"density_of_states": 3.3, "harmonic_mean": 2.6}}}, "notes_on_the_results": {"notes_with_values_in_HSE06_unless_they_name_another_method": ["This Hg_Zr(+1) lies 0.21 eV above the lowest that was found at that charge, and so is metastable. The level between the two charges' lowest states is at 1.15 eV from the valence band's edge."]}, "run_times": ["HSE06 relaxation and search for lower electronic states in our DFT code, 3 runs (144 atoms): 21 to 25 s each on one H200.", "HSE06 in our DFT code: both charges' relaxations, the points of both curves, and the searches for lower electronic states (144 atoms): 141 s on one H200.", "HSE06 relaxation of the perfect supercell, and band edges in the primitive cell, in our DFT code (144 atoms): 16 s on one H200.", "HSE06 electron–phonon couplings with the band edges in our DFT code (144 atoms): 108 s on one H200.", "DD-r²SCAN in our DFT code: both charges' relaxations, the points of both curves, and the searches for lower electronic states (144 atoms): 183 s on one H200.", "DD-r²SCAN relaxation of the perfect supercell, and band edges in the primitive cell, in our DFT code (144 atoms): 24 s on one H200.", "HISS in our DFT code: both charges' relaxations, the points of both curves, and the searches for lower electronic states (144 atoms): 218 s on one H200.", "HISS relaxation of the perfect supercell, and band edges in the primitive cell, in our DFT code (144 atoms): 33 s on one H200.", "r²SCAN in our DFT code: both charges' relaxations, the points of both curves, and the searches for lower electronic states (144 atoms): 866 s on 32 vCPUs (Intel Xeon).", "r²SCAN relaxation of the perfect supercell, and band edges in the primitive cell, in our DFT code (144 atoms): 12 s on 32 vCPUs (AMD EPYC)."]}